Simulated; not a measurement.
{"formula": "PrPdSn", "space_group": "P-62m", "property": "electric field gradients and quadrupole couplings", "method": {"name": "r²SCAN", "program": "our DFT code", "known_error": "In our tests on 74 crystals, 83 quadrupole couplings of various elements lay typically 10% from the measured ones, and within 25% four times in five, though small ones can be far off."}, "notes": ["The gradients are for atoms at rest. Vzz is the tensor's principal value of largest size. A coupling is the size of eQVzz/h, for the isotope's tabulated quadrupole moment Q (Stone, IAEA, INDC(NDS)-0833, 2021). A site's number counts its element's sites in the structure's order.", "Spin–orbit coupling is left out, which can move the gradients at and beside Sn. In our tests it moved some heavy elements' by next to nothing, and Bi's in Bi₂Se₃ by over half.", "In our tests on five metals of lanthanides with 4f in the core, each relaxed in both codes, our DFT code's and VASP's gradients at atoms other than the lanthanide and Pt differed by up to a quarter, and small ones and their asymmetries by more.", "Any hyperfine field from the 4f moments of Pr is left out.", "The remaining notes are on the crystal's structure and ground state.", "Pr is calculated as trivalent, with its 4f electrons held in the core, so their moment and levels are left out. Its PAW file is pslibrary's, regenerated with an added f projector that was set by agreement with VASP.", "The ground state's values with spin–orbit coupling are our DFT code's without it, plus the changes that VASP finds in r²SCAN, since our DFT code can't add it with our PAW files that hold 4f electrons in the core."], "caution": "Some of these results are doubtful; see the notes after them.", "structure": {"cell": {"a": 7.653, "c": 4.16}, "sites": [["Pr", "3f", 0.4125, 0, 0], ["Pd", "1a", 0, 0, 0], ["Pd", "2d", "1/3", "2/3", 0.5], ["Sn", "3g", 0.7507, 0, 0.5]], "relaxed_in": "r²SCAN", "starting_structure": "a calculated one from the Materials Project"}, "values": {"sites": {"Pr": {"Vzz_1e21_V_per_m2": null}, "Pd1": {"Vzz_1e21_V_per_m2": 1.24, "asymmetry": 0.0, "Vzz_axis": "along c", "isotope": "105Pd", "quadrupole_coupling_size_MHz": 19.8, "highest_NQR_line_MHz": 5.93}, "Pd2": {"Vzz_1e21_V_per_m2": 13.6, "asymmetry": 0.0, "Vzz_axis": "along c", "isotope": "105Pd", "quadrupole_coupling_size_MHz": 218, "highest_NQR_line_MHz": 65.3}, "Sn": {"Vzz_1e21_V_per_m2": 9.79, "asymmetry": 0.24}}}, "ground_state": {"method": "r²SCAN", "program": "our DFT code", "energy_above_hull_meV_per_atom": 0, "magnetic_order_without_4f_moments": "none"}, "notes_on_the_results": {"notes": ["In 10²¹ V/m², Vzz comes out as −2.08 (asymmetry 0.33) at Pr. That isn't given as a value, since the 4f electrons are frozen as a round shell, which leaves out their own gradient.", "By Löwdin's projections, Pd1's d orbitals hold 9.27 electrons, and dxy + dx²−y² − (dxz + dyz)/2 − dz² is +0.08, with z along the axis of Vzz; Pd2's d orbitals hold 9.33 electrons, and dxy + dx²−y² − (dxz + dyz)/2 − dz² is +0.02, with z along the axis of Vzz. These counts move charge from anions to cations, so they compare only between sites with like neighbours, and to about 0.03 electron. A positive imbalance makes Vzz more positive, but uneven p orbitals, which aren't counted, often outweigh it.", "The gradient at Pd1 and Pd2 is what is left of large parts that cancel. In our repeats of gradients over 0.3 × 10²¹ V/m² that passed our other checks, our DFT code's and VASP's sizes differed by over a quarter at 3 of 36 sites of Pd and 12 of 55 of Pt.", "At Sn, a coarser mesh of k-points may change the gradient by up to a quarter, or by 0.04 × 10²¹ V/m² where it is small."]}, "run_times": {"this_property": ["Our DFT code, r²SCAN single point with electric field gradients (9 atoms, 2,420 k-points): 28 s on 16 vCPUs (AMD EPYC).", "Our DFT code, r²SCAN single point with electric field gradients (9 atoms, 1,215 k-points): 63 s on 4 vCPUs (AMD EPYC).", "Our DFT code, r²SCAN single point (9 atoms, 588 k-points): 56 s on 4 vCPUs (AMD EPYC).", "Together these used 15 vCPU-minutes."]}}